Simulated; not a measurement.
{"formula": "FeCr(PO4)2", "space_group": "P2_1/m", "property": "effective masses", "method": {"name": "r²SCAN+U without spin–orbit coupling or phonons, as the bare bands' conductivity masses, averaged over each edge's carriers at 300 K", "program": "The DFT code and BoltzTraP2 26.3.1"}, "notes": ["A carrier's mass is the harmonic mean over directions.", "The distance to the next band is the least at one k-point, among the states within 0.1 eV of the edge.", "The moments are held in their order, which a real crystal may have lost at 300 K. Another order, even of nearly the same energy, can halve or double a heavy mass.", "Values are capped at 50 mₑ. A heavier mass is only rough, and the interpolation's noise can make it far too light.", "These masses can depend strongly on the U, and with the same U two codes differed by a quarter in one of our tests. Real carriers in such a crystal may hop as small polarons, which are left out.", "The remaining notes are on the crystal's structure and ground state.", "In our tests on oxides, the gap in r²SCAN with a U missed measured ones by 0.5 eV on average, and was about as often too wide as too narrow.", "r²SCAN+U can choose the wrong magnetic order, or give one to a crystal that really has none."], "caution": "Some of these results are doubtful; see the notes after them.", "values": {"electron_mass_mₑ": "over 50", "electron_masses_by_direction_mₑ": {"along b": "over 50", "along a": "over 50", "along c": "over 50"}, "electron_density_of_states_mass_mₑ": 32, "effective_density_of_conduction_states_at_300_K_per_cm3": 4.6e+21, "distance_to_the_next_conduction_band_of_its_spin_eV": 0.0, "hole_mass_mₑ": 14, "hole_masses_by_direction_mₑ": {"along b": 9.1, "along a": 9.3, "along c": "over 50"}, "hole_density_of_states_mass_mₑ": 7.4, "effective_density_of_valence_states_at_300_K_per_cm3": 5e+20, "distance_to_the_next_valence_band_of_its_spin_eV": 0.0}, "structure": {"cell": {"a": 4.747, "b": 5.708, "c": 9.792, "beta": 91.22}, "sites": [["Fe", "2e", 0.0502, 0.25, 0.2302], ["Cr", "2e", 0.4532, 0.25, 0.727], ["P", "2e", 0.6109, 0.25, 0.4128], ["P", "2e", 0.8973, 0.25, 0.9066], ["O", "2e", 0.2098, 0.25, 0.8826], ["O", "2e", 0.2956, 0.25, 0.3874], ["O", "2e", 0.6808, 0.25, 0.564], ["O", "2e", 0.8398, 0.25, 0.0578], ["O", "4f", 0.2598, 0.5431, 0.1695], ["O", "4f", 0.2448, 0.5404, 0.6631]], "relaxed_in": "r²SCAN+U (U = 2.5 eV on Fe and 1 eV on Cr)", "starting_structure": "a calculated one from the Materials Project"}, "ground_state": {"method": "r²SCAN+U", "program": "dft", "energy_above_hull_meV_per_atom": 17, "magnetic_order": "antiferromagnetic"}, "notes_on_the_results": {"notes": ["Electrons: 71 mₑ along b, 83 along a and over 100000 along c, with a harmonic mean of 120. Their density-of-states mass, with all bands and valleys, is 32.3 mₑ. Two bands of one spin meet at the edge, to within 5 meV.", "Holes: 9.14 mₑ along b, 9.33 along a and over 10000 along c, with a harmonic mean of 13.8. Their density-of-states mass, with all bands and valleys, is 7.37 mₑ. At the edge's own wavevector, the next band of its spin lies 0.17 eV lower. Among the states within 0.1 eV of the edge, that vertical distance falls to zero.", "The magnetic cell is twice as large as the crystal's primitive cell. That folds the bands, so the next band can be the same one, brought from another wavevector."], "on_the_method": {"known_error": "We have no test on magnets or on bands as narrow as its electrons' and holes', whose masses depend strongly on the functional and the U, and whose real carriers often hop as small polarons."}}, "run_times": {"this_property": ["r²SCAN+U single point with band energies, 7 runs (48 atoms, 84 k-points, spin-polarised): from 37 s (bands at 1 k-point) to 2.6 min (bands at 160 k-points) on 16 vCPUs (AMD EPYC), summing to 14 min.", "BoltzTraP2, band interpolation and Boltzmann transport (48 atoms, 28 bands, 131 irreducible k-points): 6 s on 4 vCPUs (AMD EPYC).", "Together these used 3.7 vCPU-hours."]}}